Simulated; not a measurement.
{"formula": "MgZnO2", "space_group": "R-3m", "property": "orbital make-up of the electronic states", "method": {"name": "r²SCAN, with Löwdin's projections of the states", "program": "our DFT code", "known_error": "In our tests on 61 crystals, our DFT code and VASP agreed within 0.05 eV on a centre and 1 point on a share nine times in ten, but another choice of orbitals often changes a share by 10 to 60% of itself, and typically moves a centre by 0.1 eV, or by 0.3 for an early metal's d and 0.7 for a metal's p."}, "notes": ["Our DFT code projects the states on free atoms' orbitals, made orthogonal by Löwdin's method, and our own script averages over energy, so counts and shares are approximate.", "A shell's centre is the mean energy of the middle 80% of its filled states, over all its element's atoms, and its marks are the means around their 10% and 90% points. Its count includes its share of the bonds, so a formally empty shell has one too.", "What a shell has below the lowest energy that is counted, as in the 2s bands of N, O and F, is left out, so its count can be short.", "In our tests against measurement (in arXiv:1505.05245 and arXiv:2007.11150), r²SCAN put the d states of Zn and Cd 1.6 to 3.2 eV too high.", "Energies are from the valence-band top, and states are counted down to −12 eV, or −17 for Zn 3d. A shell may have gaps between its marks, so its centre is a mean and needn't be a level. Weight in a distant band can pull a mark far out, and the centre too.", "The shares of the highest filled and the lowest empty state are means over any states that are degenerate with them. Those within 0.3 eV can differ, since a flatter band nearby can outweigh that state.", "The remaining notes are on the crystal's structure and ground state.", "The gap of an oxide of Zn, Cd, In or tetravalent Sn in r²SCAN is often half the real one."], "caution": "Some of these results are doubtful; see the notes after them.", "structure": {"cell": {"a": 3.152, "c": 16.797}, "sites": [["Mg", "3a", 0, 0, 0], ["Zn", "3b", 0, 0, 0.5], ["O", "6c", 0, 0, 0.3962]], "relaxed_in": "r²SCAN", "starting_structure": "a calculated one from the Alexandria database"}, "values": {"filled_shells": {"Zn 3d": {"electrons_per_atom": 9.8, "centre_eV": -6.18, "lower_mark_eV": -6.6, "upper_mark_eV": -4.9}, "O 2p": {"electrons_per_atom": 5.4, "centre_eV": -1.99, "lower_mark_eV": -4.8, "upper_mark_eV": -0.6}}, "shares_within_0.3_eV_of_the_valence_band_top_percent": {"O 2p": 94, "Zn 3d": 5, "the rest": 1}, "shares_within_0.3_eV_of_the_conduction_band_bottom_percent": {"O 2p": 26, "Zn 3d": 11, "the rest": 62}, "shares_of_the_highest_filled_state_percent": {"O 2p": 94, "Zn 3d": 5, "the rest": 1}, "shares_of_the_lowest_empty_state_percent": {"O 2p": 22, "Zn 3d": 12, "the rest": 66}}, "ground_state": {"method": "r²SCAN", "program": "our DFT code", "energy_above_hull_meV_per_atom": 266, "magnetic_order": "none"}, "notes_on_the_results": {"notes": ["The rest of the states lies in shells that aren't named, such as most elements' outer s, or in no orbital, as between the atoms. At the conduction-band bottom it is so large that the named shells are a poor description. Most metals' empty p shells aren't projected on, so their neighbours' counts and shares take in part of that weight.", "The remaining notes are on the crystal's structure and ground state.", "Another structure of this formula, one from the Materials Project in space group R-3m too but 21% smaller in volume, lies 216 meV per atom below the crystal."]}, "run_times": {"this_property": ["Our DFT code, r²SCAN single point with density of states (4 atoms, 9×9×9 k-mesh, 21×21×21 k-mesh for the density of states): 30 s on 4 vCPUs (Intel Xeon)."]}}